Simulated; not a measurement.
{"formula": "Ni2Pd6Au", "space_group": "C2/m", "property": "relaxed structure and formation energy", "method": {"name": "r²SCAN", "program": "dft", "known_error": "On magnetic metals in our tests, it missed measured formation enthalpies by 0.08 eV per atom and volumes by 2% on average. Its competing phases and elements may have used any of our builds. Put on one zero, their energies agreed within 0.13 meV per atom in nine of ten, but about one magnetic run in fifty ended in another state."}, "notes": ["A learned potential took the relaxation's first steps, and DFT finished it. No distortion of lower symmetry was looked for, except any that an order of spins or orbitals brings, so the crystal may be unstable against one.", "The values with spin–orbit coupling rest on a further run, with no atom moved and the spins started along c. All the others leave it out.", "The hull is built from a list of measured and predicted phases of these elements, in the same method. Most of those were relaxed by a learned potential and then loosely by DFT, which in a few left the potential's cell as it was.", "In our tests the cohesive energies of 22 transition metals missed by 0.4 eV per atom on average, and a compound carries its elements' errors in proportion.", "The states at the Fermi level are averaged over about 0.1 eV.", "A label such as Pd1 counts that element's sites, in the structure's order.", "The formation energy is relative to ferromagnetic fcc Ni, fcc Pd (ferromagnetic in r²SCAN, unlike the real metal; the moments lower that metal by about 10 meV per Pd atom) and fcc Au.", "Our list of phases has no other structure of this formula, so none was compared.", "r²SCAN can give a metal moments that are too large, or that the real one lacks, and can choose the wrong order."], "values": {"formation_energy_eV_per_atom": -0.026, "energy_above_hull_meV_per_atom": 15, "cohesive_energy_eV_per_atom": 4.17, "band_gap_eV": 0.0, "states_at_fermi_level_per_eV_per_atom": 0.73, "unenhanced_sommerfeld_coefficient_mJ_per_K2_per_mol_of_atoms": 1.71, "density_g_per_cm3": 12.16, "volume_Å3_per_atom": 14.46, "magnetic_order": "ferromagnetic", "kind_of_order_is_decided_in_this_method": true, "net_moment_μB_per_formula_unit": 3.59, "formation_energy_with_spin_orbit_eV_per_atom": -0.028, "band_gap_with_spin_orbit_eV": 0.0, "states_at_fermi_level_with_spin_orbit_per_eV_per_atom": 0.72, "dimensions_of_bonding": 3, "is_polar": false, "nearest_neighbours_Å": {"Ni–Ni": 2.58, "Ni–Pd": 2.59, "Pd–Au": 2.78}, "neighbours": {"Ni": "3 Ni (1 at 2.58 and 2 at 2.88 Å) and 9 Pd at 2.59 to 2.77 Å [cuboctahedron]", "Pd1": "5 Ni (2 at 2.59, 1 at 2.64 and 2 at 2.77 Å), 6 Pd at 2.62 to 2.77 Å and 1 Au at 2.78 Å [cuboctahedron]", "Pd2": "3 Ni (2 at 2.59 and 1 at 2.62 Å), 7 Pd at 2.73 to 2.93 Å and 2 Au at 2.86 Å [cuboctahedron]", "Pd3": "1 Ni at 2.61 Å, 8 Pd at 2.76 to 2.93 Å and 3 Au at 2.78 Å [cuboctahedron]", "Au": "12 Pd (8 at 2.78 and 4 at 2.86 Å) [cuboctahedron]"}, "shortest_distances_of_other_pairs_Å": {"Ni–Au": 3.79, "Au–Au": 3.91}, "lowest_mixture_of_other_formulas": [{"formula": "NiPd3", "space_group": "P4/mmm", "share_of_atoms": 0.741, "formation_energy_eV_per_atom": -0.023, "structure_is_by_analogy": true}, {"formula": "PdAu", "space_group": "I4_1/amd", "share_of_atoms": 0.222, "formation_energy_eV_per_atom": -0.111, "structure_is_from": "our own calculations"}, {"formula": "Ni", "share_of_atoms": 0.037}], "energy_above_that_mixture_meV_per_atom": 15}, "structure": {"cell": {"a": 8.74, "b": 3.907, "c": 8.145, "beta": 110.64}, "sites": [["Ni", "4i", 0.3421, 0, 0.443], ["Pd", "4i", 0.0198, 0, 0.3481], ["Pd", "4i", 0.3151, 0, 0.7539], ["Pd", "4i", 0.3395, 0, 0.1218], ["Au", "2a", 0, 0, 0]], "relaxed_in": "r²SCAN", "before_relaxation": {"source": "a calculated one from the Alexandria database", "space_group": "C2/m", "cell": {"a": 8.798, "b": 3.937, "c": 8.245, "beta": 110.61}, "sites": [["Ni", "4i", 0.3434, 0, 0.4451], ["Pd", "4i", 0.0204, 0, 0.3488], ["Pd", "4i", 0.3149, 0, 0.7556], ["Pd", "4i", 0.3399, 0, 0.1206], ["Au", "2a", 0, 0, 0]]}}, "run_times": {"relaxation_and_ground_state": ["The learned potential PET-OMat, first guess at the structure, which DFT may not use (9 atoms): 26 s on 4 vCPUs (AMD EPYC).", "r²SCAN single point, 2 runs (9 atoms): 17 s (72 k-points, spin-polarised) and 21 s (384 k-points, light settings) on 4 vCPUs (AMD EPYC).", "r²SCAN single point, 16 runs (spin-polarised): from 11 s (9 atoms, 400 k-points, light settings) to 2.1 min (36 atoms, 120 k-points, light settings) on 16 vCPUs (AMD EPYC), summing to 11 min.", "r²SCAN relaxation, 2 runs (spin-polarised, 5 steps): 25 s (9 atoms, 288 k-points) and 1.8 min (18 atoms, 405 k-points) on 16 vCPUs (AMD EPYC).", "r²SCAN single point with band energies (9 atoms, 810 k-points, bands at 482 k-points, spin-polarised): 72 s on 16 vCPUs (Intel Xeon).", "r²SCAN single point with density of states (9 atoms, 144 k-points, 1,152-point k-mesh for the density of states, spin-polarised): 26 s on 16 vCPUs (AMD EPYC).", "r²SCAN+SOC single point with density of states (9 atoms, 144 k-points, 1,152-point k-mesh for the density of states): 76 s on 16 vCPUs (AMD EPYC).", "Together these used 4.4 vCPU-hours."]}}